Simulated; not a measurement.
{"formula": "SrCa3V4O12", "space_group": "Pm", "property": "effective masses", "method": {"name": "r²SCAN+U without spin–orbit coupling or phonons, as the bare bands' conductivity masses, averaged over each edge's carriers at 300 K", "program": "The DFT code and BoltzTraP2 26.3.1"}, "notes": ["A carrier's mass is the harmonic mean over directions.", "The distance to the next band is the least at one k-point, among the states within 0.1 eV of the edge.", "The moments are held in their order, which a real crystal may have lost at 300 K. Another order, even of nearly the same energy, can halve or double a heavy mass.", "The calculated cell is nearly 2 copies of a smaller one. That folds the bands, so the next band can be the same one, brought from another wavevector.", "These masses can depend strongly on the U, and with the same U two codes differed by a quarter in one of our tests. Real carriers in such a crystal may hop as small polarons, which are left out.", "The remaining notes are on the crystal's structure and ground state.", "r²SCAN+U can choose the wrong magnetic order, or give one to a crystal that really has none.", "A U can give moments to a compound with one d electron that really has none, as it does the metal SrVO₃, and VO₂, whose ions really pair."], "caution": "Some of these results are doubtful; see the notes after them.", "values": {"electron_mass_mₑ": 1.0, "electron_masses_by_direction_mₑ": {"at 16° from [101]": 0.67, "at 15° from [10−1]": 0.8, "along b": 6.4}, "electron_density_of_states_mass_mₑ": 1.3, "effective_density_of_conduction_states_at_300_K_per_cm3": 3.9e+19, "distance_to_the_next_conduction_band_of_its_spin_eV": 0.62, "hole_mass_mₑ": 5.1, "hole_masses_by_direction_mₑ": {"along [101]": 3.4, "along b": 6.5, "along [10−1]": 7.2}, "hole_density_of_states_mass_mₑ": 12, "effective_density_of_valence_states_at_300_K_per_cm3": 1e+21, "distance_to_the_next_valence_band_of_its_spin_eV": 0.01}, "structure": {"cell": {"a": 5.313, "b": 7.741, "c": 5.336, "beta": 90.1}, "sites": [["Sr", "1a", 0.0023, 0, -0.0004], ["Ca", "1a", 0.491, 0, 0.5027], ["Ca", "1b", 0.0506, 0.5, 0.0054], ["Ca", "1b", 0.5456, 0.5, 0.5043], ["V", "2c", 0.0192, 0.2525, 0.5052], ["V", "2c", 0.5206, 0.2531, 0.0031], ["O", "1a", 0.042, 0, 0.463], ["O", "1a", 0.5144, 0, 0.0616], ["O", "1b", 0.518, 0.5, 0.9422], ["O", "1b", 0.9982, 0.5, 0.562], ["O", "2c", 0.2447, 0.2346, 0.7909], ["O", "2c", 0.294, 0.2843, 0.2927], ["O", "2c", 0.738, 0.2193, 0.7022], ["O", "2c", 0.7968, 0.2789, 0.2058]], "relaxed_in": "r²SCAN+U (U = 1 eV on V)", "starting_structure": "a calculated one from the Materials Project"}, "ground_state": {"method": "r²SCAN+U", "program": "dft", "energy_above_hull_meV_per_atom": 20, "magnetic_order": "antiferromagnetic"}, "notes_on_the_results": {"notes": ["The gap of these bands, 0.30 eV, is well under HSE06's, 1.68, but HSE06 can overstate the gaps of such compounds, so either may be the nearer.", "The real crystal may be a metal, without these band edges."], "on_the_method": {"known_error": "We have no test on magnets or on bands as narrow as its holes', whose masses depend strongly on the functional and the U, and whose real carriers often hop as small polarons."}}, "run_times": {"this_property": ["r²SCAN+U single point with band energies, 5 runs (20 atoms, 192 k-points, spin-polarised): from 80 s (bands at 122 k-points) to 2.1 min (bands at 271 k-points) on 16 vCPUs (AMD EPYC), summing to 8.9 min.", "BoltzTraP2, band interpolation and Boltzmann transport (20 atoms, 6 bands, 665 irreducible k-points): 10 s on 4 vCPUs (AMD EPYC).", "Together these used 2.4 vCPU-hours."]}}